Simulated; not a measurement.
{"formula": "Mg3Al", "space_group": "Imm2", "property": "optical response and colour of a metal", "method": {"name": "r²SCAN", "program": "dft", "known_error": "In our tests on 21 metals, its reflectance near 633 nm missed the measured one by 4 percentage points in the median, but by 19 to 28 in copper, TiN and AuAl₂, and in an earlier test by 38 in VN."}, "notes": ["The spectrum is that of independent particles, without local fields or spin–orbit coupling. The free electrons' damping isn't calculated, but taken as 0.1 eV. The transitions between bands are smeared by 0.1 eV, and their lifetimes, which would smooth peaks and dips, are left out.", "A reflectance is a flat surface's at normal incidence, and the colour is that of its mirror reflection in daylight. They and ε are means over polarisations. The film is free-standing and has that mean ε, and the sunlight is AM1.5G. The sphere is far smaller than the wavelength, and a value for a range is a mean over photon energy.", "The lowest plasmon is taken as the first energy at which ε₁ rises through zero with an ε₂ under 2, or under 5 if that zero is sharp. The strongest peak of energy loss can lie far higher. Over 8 eV ε₁ often grazes zero, so the plasmon can be many eV wide, and another zero could have counted. Its energy hasn't been tested against measurement."], "caution": "The crystal's structure or ground state is in some doubt; see the notes after the results.", "values": {"unscreened_plasma_energy_of_free_electrons_eV": 7.67, "least_unscreened_plasma_energy_over_polarisations_eV": 7.51, "polarisation_of_plasmon_and_onset": "none, as they are those of the mean ε", "lowest_plasmon_eV": 12.11, "interband_onset_eV": null, "reflectance_percent": {"450 nm": 89, "550 nm": 88, "633 nm": 88, "650 nm": 88}, "permittivity_at_633_nm": {"ε1": -34, "ε2": 14}, "interband_ε2": {"0.5 eV": 119, "0.75 eV": 134, "1 eV": 75, "1.25 eV": 39, "1.5 eV": 26, "2 eV": 13, "3 eV": 3.8, "5 eV": 0.75}, "plasmonic_quality_−ε1/ε2_at_633_nm": 2.4, "colour_CIELAB": {"L*": 95, "a*": 0, "b*": 0, "C*": 0}, "sunlight_absorbed_by_an_opaque_piece_percent": 11, "daylight_through_a_10_nm_film_percent": 18, "width_of_hyperbolic_range_eV": 0.0, "absorption_of_a_small_sphere_in_water_um2_per_um3": {"400 to 700 nm": 4.8, "700 to 1350 nm": 1.1}, "mean_interband_ε2_from_800_to_2500_nm": 79}, "structure": {"cell": {"a": 3.079, "b": 10.055, "c": 5.344}, "sites": [["Mg", "2a", 0, 0, 0], ["Mg", "4d", 0, 0.2429, 0.3417], ["Al", "2b", 0, 0.5, 0.0123]], "relaxed_in": "r²SCAN", "starting_structure": "a calculated one from the Alexandria database"}, "ground_state": {"method": "r²SCAN", "program": "dft", "energy_above_hull_meV_per_atom": 45, "magnetic_order": "none"}, "notes_on_the_results": {"notes": ["The free electrons' plasma energy is 7.67 eV (7.6 along a, 7.9 along b and 7.5 along c). With the transitions between bands, the lowest plasmon lies at 12.11 eV, where the mean ε₁ rises through zero and ε₂, with the free electrons' part, is 0.06.", "Up to 8 eV, the mean ε₂ of the transitions between bands has a local peak of 132 at 0.7 eV. It is already over 1 at 0.3 eV, the lowest energy that is looked at, so no onset is given. But it falls under 1 higher up. Counting only energies below 5 eV, it stays there longest from 4.59 eV, and that stretch lasts up to 19 eV, as far as is looked. A clear window, in which it stays under 1 just above the plasmon, is looked for only where the plasmon lies under 5 eV.", "At 633 nm, depending on the polarisation, it reflects 90% along a, 89% along b and 86% along c, a contrast of 4 points.", "The absorption of a small sphere of it in water has no strong, clear peak between 0.5 and 5 eV, but rises to 143 μm² per μm³ by 5 eV. The sphere's plasmon needs ε₁ near −3.5 and a small ε₂.", "The remaining notes are on the crystal's structure and ground state.", "Another structure of this formula, one from the Materials Project in space group P6_3/mmc, lies 26 meV per atom below the crystal."]}, "run_times": {"this_property": ["r²SCAN single point with independent-particle optics (4 atoms, 768 k-points, 384-point k-mesh for the optics, 44 bands, k·p interpolation between the k-points): 88 s on 4 vCPUs (Intel Xeon)."]}}